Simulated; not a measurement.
{"material": "amorphous Ti₀.₈Si₀.₂O₂ on monolayer MoS₂", "family": "amorphous insulators on monolayer channels", "design": {"channel": "MoS2", "host": "Ti", "guest": "Si", "share": 0.2, "nitrogen": 0}, "what": "one periodic stack of amorphous Ti₀.₈Si₀.₂O₂ and monolayer MoS₂, with two interfaces", "formula": "Mo12Ti32H8O84S24Si8", "method": "A stack is periodic, with one perfect trigonal prismatic sheet of 12 formula units between the two faces of a film of the insulator. The film was melted and quenched alone by the learned potential PET-MAD, with every mass set to 25 u, and four hydrogens on each face, which extra anions balance (two H₂O in an oxide). Restraints kept it within 21 Å, the anions apart, and each hydrogen on an anion near its face. That potential, with D3's dispersion, laid the sheet on the film and set the stack's height. Then r²SCAN+rVV10 relaxed its atoms for up to about eight steps at Γ, and r²SCAN at one other k-point lined up the sheet and the film's middle by the potentials at their atoms. The insulator's edges are medians over 6 cells of the glass alone, which PET-MAD quenched and r²SCAN relaxed. They are from PBE0 with 1/ε∞ of exact exchange, in one snapshot of PET-MAD's zero-point and 300 K vibrations. The sheet is cut from the 2H crystal, as r²SCAN+rVV10 relaxes that. Its edges are the free sheet's in HSE06, each moved as spin–orbit coupling moves r²SCAN's. The code is our DFT code, but for the crystal, the spin–orbit shifts and the glass's ε∞, which are VASP's.", "check_against_measurements": {"summary": "This method failed its check, against 20 barriers for holes by photoemission on MoS₂ and WS₂ of one or more layers. A change of insulator was 1.31 eV off (root mean square), where 0.5 was allowed and predicting no change gives 1.28. The values were 1.0 eV off, and the worst, one each of TiO₂ and ZnO, 2.5 eV. Three changes of channel on silica were 0.95 eV off, against 0.57. Six conduction edges by internal photoemission were from 0.4 eV too low to 1.4 eV too high. These figures are from before hydrogen was tethered to the anions in the melt. The channel's gap, which the barrier for electrons subtracts, is unchecked, as are the density, the permittivity and the bonds.", "properties": {}}, "caveats": ["The barriers rest on the dipoles of the film's faces, which the potential and the assumed amount of hydrogen set, and the standard errors leave that out. The potential feels no long-range field, and nothing keeps a film unpolarised. So a stack's barriers are for the film's middle, between faces whose own can differ by 2 eV. An insulator that is grown on a sheet may meet it quite differently, and its screening of the sheet's gap isn't included.", "A stack has a gap if r²SCAN gives it over 0.3 eV at its one k-point. The others are averaged in, and the mean is unsound if they are the majority.", "By our own rule, a cell is partly crystallised if its cations' strongest Bragg peak is over half a perfect crystal's. Glassy ones have 0.15 to 0.4 of it, and some lie between.", "The hybrid's gaps of these glasses can miss those of real films by about 2 eV either way. Silica's is 9.9 eV against a measured 8.9 (Afanas'ev and Stesmans, 2000).", "The quick quench leaves defects in some films, such as molecules of water, or silicon with under four anions."], "against_photoemission": "This very pair wasn't compared. In the check's TiO₂ on monolayer MoS₂, the barrier for holes is within 0.1 eV of one group's measured value. In the check's TiO₂ on multilayer MoS₂, the barrier for holes is 2.49 eV above one group's measured value. Those two groups' measurements conflict by about 2.5 eV, once the calculated change with thickness is allowed for. This design may miss by another amount.", "this_stack": {"electron_barrier_ev": 0.754, "hole_barrier_ev": 2.416, "r2scan_gap_at_one_k_point_ev": 1.97}, "mean_of_all_stacks": {"electron_barrier_ev": 0.691, "hole_barrier_ev": 2.478, "percent_with_a_gap": 100.0}, "partly_crystallised": false, "strongest_bragg_peak_of_the_cations": 0.22, "closest_pair_across_without_hydrogen": {"atoms": "S–O", "angstrom": 2.89}, "hydrogens_on_no_anion": 0, "oxygens_with_two_or_more_hydrogens": 2, "silicons_with_under_four_anions": 0, "quench_ps": 14.1, "structure_from_learned_potential": {"lattice_angstrom": [[11.0, 0.0, 0.0], [-5.5, 9.526, 0.0], [0.0, 0.0, 24.914]], "sites_fractional": [["Mo", 0.1541, 0.6562, 0.0627], ["S", 0.8214, 0.3235, 0.0004], ["S", 0.8222, 0.3243, 0.1251], ["Mo", 0.3208, 0.9901, 0.0633], ["S", 0.9885, 0.6565, 0.0001], ["S", 0.9882, 0.6573, 0.125], ["Mo", 0.1547, 0.1569, 0.063], ["S", 0.8226, 0.8244, 0.9997], ["S", 0.8238, 0.8244, 0.1238], ["Mo", 0.3202, 0.4891, 0.0622], ["S", 0.9891, 0.158, 0.0004], ["S", 0.9882, 0.1577, 0.1251], ["Mo", 0.4877, 0.8232, 0.0623], ["S", 0.1544, 0.4902, 0.0], ["S", 0.1548, 0.4901, 0.125], ["Mo", 0.488, 0.3233, 0.0627], ["S", 0.1552, 0.9909, 0.0007], ["S", 0.1541, 0.9902, 0.1254], ["Mo", 0.6552, 0.6569, 0.0621], ["S", 0.3207, 0.3224, 0.0004], ["S", 0.3215, 0.3242, 0.1251], ["Mo", 0.8223, 0.991, 0.0624], ["S", 0.4877, 0.6563, 0.9999], ["S", 0.4865, 0.6555, 0.1239], ["Mo", 0.6554, 0.1571, 0.0629], ["S", 0.3201, 0.8239, 0.0009], ["S", 0.3213, 0.8229, 0.1253], ["Mo", 0.8222, 0.4905, 0.0626], ["S", 0.4881, 0.1557, 0.0009], ["S", 0.4888, 0.1575, 0.1255], ["Mo", 0.9894, 0.8238, 0.0622], ["S", 0.6554, 0.49, 0.0002], ["S", 0.6555, 0.4913, 0.1249], ["Mo", 0.9884, 0.324, 0.0627], ["S", 0.6549, 0.9909, 0.0003], ["S", 0.655, 0.99, 0.1249], ["Si", 0.2721, 0.8899, 0.3494], ["O", 0.0104, 0.0006, 0.7714], ["O", 0.2176, 0.3608, 0.521], ["Ti", 0.0017, 0.9157, 0.71], ["O", 0.9998, 0.7999, 0.8463], ["Ti", 0.2846, 0.4198, 0.5917], ["O", 0.9458, 0.6154, 0.3664], ["O", 0.462, 0.1927, 0.3293], ["O", 0.4472, 0.8013, 0.8961], ["O", 0.1391, 0.5274, 0.3422], ["Ti", 0.2964, 0.202, 0.664], ["O", 0.4305, 0.3213, 0.5177], ["O", 0.0872, 0.8215, 0.4766], ["Ti", 0.2997, 0.5059, 0.3437], ["Ti", 0.3564, 0.2337, 0.3795], ["Ti", 0.6836, 0.8859, 0.68], ["O", 0.2318, 0.9697, 0.7768], ["O", 0.5818, 0.017, 0.4022], ["O", 0.9359, 0.3855, 0.712], ["O", 0.1556, 0.8889, 0.3104], ["O", 0.0552, 0.2867, 0.4301], ["O", 0.8118, 0.7105, 0.3055], ["O", 0.0078, 0.0684, 0.8721], ["O", 0.6827, 0.4495, 0.68], ["O", 0.7054, 0.2429, 0.6179], ["O", 0.6161, 0.8268, 0.5281], ["O", 0.4218, 0.4124, 0.6438], ["O", 0.6977, 0.9351, 0.3149], ["Ti", 0.6311, 0.2618, 0.3593], ["O", 0.9792, 0.9751, 0.3835], ["O", 0.5933, 0.7993, 0.4205], ["O", 0.105, 0.8554, 0.5786], ["Ti", 0.4125, 0.0664, 0.7531], ["O", 0.2035, 0.2558, 0.7094], ["Si", 0.3837, 0.1823, 0.8583], ["O", 0.3828, 0.945, 0.6927], ["Ti", 0.3353, 0.7619, 0.7138], ["O", 0.9287, 0.343, 0.5233], ["Ti", 0.9103, 0.6592, 0.7986], ["O", 0.9658, 0.5299, 0.8118], ["O", 0.2743, 0.4176, 0.2808], ["Ti", 0.6035, 0.5465, 0.6554], ["O", 0.6856, 0.3721, 0.5273], ["O", 0.3285, 0.5514, 0.429], ["O", 0.5991, 0.0925, 0.5205], ["O", 0.2064, 0.7559, 0.3932], ["O", 0.3926, 0.8665, 0.5869], ["O", 0.172, 0.4028, 0.8076], ["Si", 0.9902, 0.7719, 0.5307], ["Ti", 0.5252, 0.2408, 0.4965], ["O", 0.422, 0.2073, 0.7138], ["Ti", 0.1198, 0.9821, 0.8287], ["O", 0.9342, 0.6065, 0.5369], ["O", 0.4551, 0.4807, 0.7717], ["O", 0.6595, 0.7682, 0.2213], ["Ti", 0.0198, 0.0992, 0.4402], ["O", 0.7328, 0.9998, 0.7365], ["O", 0.4143, 0.423, 0.3759], ["O", 0.4802, 0.7563, 0.6895], ["O", 0.229, 0.2122, 0.594], ["Ti", 0.081, 0.5279, 0.6642], ["O", 0.4088, 0.0924, 0.6089], ["Ti", 0.0277, 0.4236, 0.7799], ["O", 0.7001, 0.611, 0.3956], ["O", 0.5867, 0.602, 0.4897], ["Ti", 0.5627, 0.0621, 0.5933], ["Ti", 0.2756, 0.3418, 0.7745], ["O", 0.039, 0.5034, 0.4391], ["O", 0.6571, 0.0374, 0.8285], ["O", 0.3293, 0.065, 0.5025], ["O", 0.8602, 0.9036, 0.6696], ["O", 0.3941, 0.8405, 0.7834], ["O", 0.4587, 0.6705, 0.3356], ["O", 0.7736, 0.2948, 0.4108], ["Ti", 0.7744, 0.842, 0.278], ["Ti", 0.2717, 0.9062, 0.4618], ["O", 0.1513, 0.4368, 0.6272], ["O", 0.6699, 0.6524, 0.5951], ["O", 0.6551, 0.9804, 0.6275], ["O", 0.4832, 0.153, 0.8195], ["O", 0.2236, 0.187, 0.4373], ["O", 0.1714, 0.0015, 0.6686], ["O", 0.6672, 0.1937, 0.7372], ["Ti", 0.2557, 0.9113, 0.6252], ["O", 0.4027, 0.8892, 0.3213], ["O", 0.1795, 0.5723, 0.7316], ["O", 0.7303, 0.1942, 0.3035], ["O", 0.6493, 0.6736, 0.7124], ["O", 0.9117, 0.4868, 0.6313], ["Ti", 0.7579, 0.3354, 0.6807], ["Ti", 0.6208, 0.9611, 0.4652], ["O", 0.5934, 0.7412, 0.809], ["Ti", 0.2383, 0.1828, 0.519], ["Si", 0.6833, 0.72, 0.535], ["O", 0.7091, 0.4325, 0.3279], ["O", 0.2232, 0.6151, 0.5218], ["O", 0.7203, 0.5905, 0.8029], ["Ti", 0.85, 0.429, 0.5599], ["O", 0.0453, 0.0624, 0.5071], ["O", 0.408, 0.8544, 0.479], ["O", 0.5271, 0.2704, 0.4231], ["Si", 0.7939, 0.5931, 0.3494], ["Ti", 0.8905, 0.2797, 0.4538], ["O", 0.3052, 0.0066, 0.3971], ["O", 0.9506, 0.9788, 0.2643], ["O", 0.8945, 0.2378, 0.7964], ["Ti", 0.5419, 0.6042, 0.4208], ["Ti", 0.0703, 0.996, 0.3201], ["O", 0.21, 0.1707, 0.3273], ["Ti", 0.4009, 0.7419, 0.5428], ["Ti", 0.1836, 0.4757, 0.4741], ["Si", 0.6056, 0.6229, 0.7755], ["O", 0.4781, 0.3135, 0.898], ["Ti", 0.5403, 0.8639, 0.3547], ["Si", 0.7411, 0.124, 0.7748], ["O", 0.1915, 0.7215, 0.6543], ["O", 0.8202, 0.0799, 0.4583], ["O", 0.2572, 0.0416, 0.8848], ["Si", 0.0747, 0.5933, 0.3842], ["Ti", 0.5234, 0.8531, 0.8302], ["O", 0.9588, 0.7371, 0.7328], ["O", 0.4113, 0.6014, 0.5797], ["O", 0.8512, 0.7902, 0.5229], ["O", 0.2781, 0.2162, 0.8208], ["H", 0.8263, 0.265, 0.2964], ["H", 0.7277, 0.1031, 0.3061], ["H", 0.5647, 0.6911, 0.2241], ["H", 0.2535, 0.3208, 0.2798], ["H", 0.9523, 0.0252, 0.9037], ["H", 0.5687, 0.3792, 0.8836], ["H", 0.3505, 0.7385, 0.9051], ["H", 0.9567, 0.0985, 0.849]]}, "structure_after_r2scan": {"lattice_angstrom": [[11.0, 0.0, 0.0], [-5.5, 9.526, 0.0], [0.0, 0.0, 24.914]], "sites_fractional": [["Mo", 0.1391, 0.5912, 0.0679], ["S", 0.8067, 0.2591, 0.0047], ["S", 0.806, 0.2581, 0.1301], ["Mo", 0.3062, 0.9258, 0.0677], ["S", 0.9733, 0.5914, 0.0047], ["S", 0.9729, 0.5919, 0.1304], ["Mo", 0.1395, 0.0914, 0.068], ["S", 0.8069, 0.7586, 0.0044], ["S", 0.8086, 0.759, 0.1293], ["Mo", 0.3059, 0.4249, 0.0678], ["S", 0.9739, 0.0924, 0.0048], ["S", 0.9723, 0.0916, 0.1302], ["Mo", 0.4735, 0.7591, 0.0674], ["S", 0.1398, 0.4252, 0.0049], ["S", 0.1392, 0.4247, 0.1306], ["Mo", 0.4726, 0.2586, 0.0675], ["S", 0.1398, 0.9254, 0.005], ["S", 0.1395, 0.9247, 0.1306], ["Mo", 0.6402, 0.5923, 0.0674], ["S", 0.3046, 0.2578, 0.0056], ["S", 0.3063, 0.2583, 0.1306], ["Mo", 0.8064, 0.9252, 0.0672], ["S", 0.4727, 0.5916, 0.0048], ["S", 0.4731, 0.592, 0.1299], ["Mo", 0.6394, 0.0922, 0.067], ["S", 0.305, 0.7581, 0.0056], ["S", 0.3067, 0.7588, 0.1303], ["Mo", 0.8066, 0.4254, 0.0677], ["S", 0.4722, 0.0921, 0.0044], ["S", 0.4733, 0.0923, 0.1301], ["Mo", 0.9738, 0.7585, 0.0672], ["S", 0.6404, 0.4255, 0.0052], ["S", 0.6396, 0.4255, 0.1302], ["Mo", 0.9731, 0.2588, 0.0676], ["S", 0.6401, 0.9254, 0.0046], ["S", 0.64, 0.9268, 0.1295], ["Si", 0.279, 0.9092, 0.3473], ["O", 0.9987, 0.0273, 0.7681], ["O", 0.2629, 0.3901, 0.5197], ["Ti", 0.9973, 0.936, 0.709], ["O", 0.9711, 0.818, 0.8458], ["Ti", 0.3045, 0.4405, 0.5929], ["O", 0.9526, 0.6345, 0.3682], ["O", 0.4737, 0.2162, 0.3215], ["O", 0.4627, 0.8368, 0.8957], ["O", 0.147, 0.5484, 0.3409], ["Ti", 0.306, 0.2139, 0.6662], ["O", 0.4856, 0.3315, 0.522], ["O", 0.0936, 0.8294, 0.4778], ["Ti", 0.3053, 0.5251, 0.3442], ["Ti", 0.3741, 0.2532, 0.3727], ["Ti", 0.6855, 0.9068, 0.6787], ["O", 0.1987, 0.9737, 0.7787], ["O", 0.5753, 0.0267, 0.4052], ["O", 0.9431, 0.4092, 0.7102], ["O", 0.1608, 0.9052, 0.3085], ["O", 0.0576, 0.2986, 0.4348], ["O", 0.8358, 0.7528, 0.3116], ["O", 0.9849, 0.1012, 0.8659], ["O", 0.703, 0.4777, 0.6796], ["O", 0.7013, 0.2753, 0.6059], ["O", 0.6208, 0.8412, 0.5296], ["O", 0.4371, 0.428, 0.6452], ["O", 0.701, 0.9576, 0.3148], ["Ti", 0.6492, 0.2935, 0.3493], ["O", 0.9951, 0.9989, 0.3857], ["O", 0.5993, 0.8156, 0.4217], ["O", 0.095, 0.8539, 0.5796], ["Ti", 0.3776, 0.0537, 0.76], ["O", 0.2095, 0.2738, 0.7079], ["Si", 0.3608, 0.1879, 0.8609], ["O", 0.3603, 0.9488, 0.6952], ["Ti", 0.3325, 0.7727, 0.7148], ["O", 0.9836, 0.3816, 0.5239], ["Ti", 0.9023, 0.6779, 0.7966], ["O", 0.9701, 0.5575, 0.8095], ["O", 0.2828, 0.4367, 0.2814], ["Ti", 0.616, 0.568, 0.6539], ["O", 0.7477, 0.34, 0.4917], ["O", 0.3243, 0.558, 0.4271], ["O", 0.5837, 0.0908, 0.5229], ["O", 0.2138, 0.7759, 0.3918], ["O", 0.3877, 0.8816, 0.5884], ["O", 0.1666, 0.4175, 0.8087], ["Si", 0.9867, 0.7771, 0.5293], ["Ti", 0.5474, 0.2389, 0.4869], ["O", 0.4149, 0.2081, 0.7191], ["Ti", 0.0864, 0.0002, 0.83], ["O", 0.9132, 0.6076, 0.5337], ["O", 0.4491, 0.5048, 0.7681], ["O", 0.6662, 0.7745, 0.2244], ["Ti", 0.0628, 0.1325, 0.4401], ["O", 0.7399, 0.0202, 0.735], ["O", 0.4266, 0.4418, 0.3738], ["O", 0.4837, 0.7814, 0.6901], ["O", 0.2545, 0.2361, 0.5925], ["Ti", 0.0901, 0.5335, 0.662], ["O", 0.4001, 0.1037, 0.614], ["Ti", 0.0295, 0.4463, 0.7794], ["O", 0.7063, 0.6298, 0.3968], ["O", 0.5843, 0.6146, 0.4893], ["Ti", 0.5554, 0.0805, 0.5952], ["Ti", 0.2719, 0.361, 0.7732], ["O", 0.0471, 0.5225, 0.4385], ["O", 0.6505, 0.0652, 0.8219], ["O", 0.3428, 0.0803, 0.4974], ["O", 0.859, 0.9219, 0.6657], ["O", 0.3852, 0.8609, 0.7842], ["O", 0.4687, 0.6879, 0.3387], ["O", 0.8015, 0.3028, 0.3889], ["Ti", 0.7812, 0.8668, 0.2791], ["Ti", 0.2767, 0.9156, 0.4594], ["O", 0.1606, 0.4395, 0.6272], ["O", 0.6814, 0.6672, 0.5924], ["O", 0.6546, 0.0082, 0.6289], ["O", 0.4525, 0.1393, 0.8257], ["O", 0.2549, 0.2209, 0.4373], ["O", 0.1651, 0.0159, 0.6675], ["O", 0.6847, 0.2219, 0.7285], ["Ti", 0.247, 0.9172, 0.6265], ["O", 0.4098, 0.9058, 0.3204], ["O", 0.1883, 0.5818, 0.7307], ["O", 0.7113, 0.2062, 0.2861], ["O", 0.6499, 0.6947, 0.7098], ["O", 0.9264, 0.4891, 0.6241], ["Ti", 0.7688, 0.3583, 0.6731], ["Ti", 0.6217, 0.9714, 0.4675], ["O", 0.5916, 0.7655, 0.8056], ["Ti", 0.273, 0.2103, 0.5198], ["Si", 0.688, 0.7345, 0.5328], ["O", 0.7192, 0.4678, 0.3225], ["O", 0.234, 0.6216, 0.5258], ["O", 0.7125, 0.606, 0.7995], ["Ti", 0.8669, 0.4303, 0.552], ["O", 0.0813, 0.0914, 0.5082], ["O", 0.4036, 0.8582, 0.4804], ["O", 0.5476, 0.288, 0.4152], ["Si", 0.8054, 0.6217, 0.3505], ["Ti", 0.882, 0.3007, 0.4506], ["O", 0.313, 0.0266, 0.3945], ["O", 0.9566, 0.0059, 0.2657], ["O", 0.8963, 0.2587, 0.795], ["Ti", 0.5437, 0.6191, 0.4192], ["Ti", 0.0741, 0.0112, 0.3202], ["O", 0.2171, 0.186, 0.3266], ["Ti", 0.4067, 0.7572, 0.5469], ["Ti", 0.1834, 0.4819, 0.4765], ["Si", 0.6009, 0.6439, 0.7729], ["O", 0.4595, 0.3142, 0.9014], ["Ti", 0.546, 0.8829, 0.3565], ["Si", 0.7453, 0.1484, 0.7699], ["O", 0.19, 0.7273, 0.6539], ["O", 0.8062, 0.1094, 0.4645], ["O", 0.2202, 0.0567, 0.8863], ["Si", 0.0823, 0.6116, 0.3837], ["Ti", 0.525, 0.8796, 0.8284], ["O", 0.9512, 0.7568, 0.7311], ["O", 0.4266, 0.6281, 0.5882], ["O", 0.8558, 0.8078, 0.5188], ["O", 0.2753, 0.2365, 0.8194], ["H", 0.8065, 0.2669, 0.2737], ["H", 0.7026, 0.1136, 0.293], ["H", 0.5722, 0.6945, 0.225], ["H", 0.267, 0.3428, 0.276], ["H", 0.0032, 0.139, 0.902], ["H", 0.5591, 0.3533, 0.8973], ["H", 0.3764, 0.8166, 0.9133], ["H", 0.9586, 0.1575, 0.8432]]}, "definitions": "The barrier for holes is the channel's valence edge less the insulator's, and that for electrons is the insulator's conduction edge less the channel's. By our own rule, the glass's valence edge passes over one filled level for every 20 anions, which in oxides usually puts it 0.2 to 0.7 eV under the highest, and with nitrogen can put it further. Its conduction edge passes over up to as many empty levels that are spread over fewer than ten atoms.", "run_times": ["r²SCAN and HSE06 on the channel in our DFT code, 2 runs (3 to 12 atoms): 8 to 30 s each on 16 vCPUs (AMD EPYC, Intel Xeon).", "melt, quench and vibrations of the glass with PET-MAD, 6 runs (105 atoms): 2,420 to 3,205 s each on 4 vCPUs (AMD EPYC).", "r²SCAN relaxation of the glass in our DFT code, 6 runs (105 atoms): 201 to 1,240 s each on 16 vCPUs (AMD EPYC, Intel Xeon).", "levels of the glass in our DFT code, once with HSE06 and twice with dielectric-dependent PBE0, 6 runs (105 atoms): 332 to 901 s each on 16 vCPUs (AMD EPYC, Intel Xeon).", "melt and quench of the film with PET-MAD, 16 runs (132 atoms): 990 to 1,675 s each on 4 vCPUs (AMD EPYC, Intel Xeon).", "relaxation of the sheet on the film with PET-MAD and D3, 16 runs (168 atoms): 290 to 605 s each on 4 vCPUs (AMD EPYC, Intel Xeon).", "r²SCAN+rVV10 relaxation of the stack in our DFT code, 16 runs (168 atoms): 79 to 251 s each on 16 vCPUs (AMD EPYC, Intel Xeon)."]}